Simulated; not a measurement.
{"material": "Sb(0001) on CoSi(110) (FeSi structure)", "family": "metal films on silicides and a germanide", "design": {"metal": "Sb(0001)", "substrate": "CoSi(110)"}, "interface": "Sb(0001) on CoSi(110) (FeSi structure)", "metal_structure": "α-arsenic", "model": "A clean film on a clean face, at 0 K. It is strained to a common cell with at least six of its atoms to a layer, and never to a smaller one or a multiple of that, even where the two lattices match, so it usually meets the face at many different sites. The work of adhesion is the work to part them, or twice the metal's surface energy if that is less. The contact angle follows from it by the Young–Dupré equation.", "method": "r²SCAN+rVV10 with PAW at 450 eV, in the DFT code. The learned potential PET-MAD searched for the face's reconstruction and the film's placing, and DFT relaxed the lowest that it found, with the ceramic's lower half held and the film's outer layers rigid. There is no dipole correction. Each material's crystal and surface energy, and an insulator's band edges, were calculated once beforehand, and aren't among this design's timed runs.", "check_against_measurements": {"summary": "No measurement of wetting was found for these crystals, so the values are unchecked. On insulating oxides and halides, the same method's changes were 0.73 J/m² off, against 0.84 for predicting none.", "properties": {}}, "work_of_adhesion_J_per_m2": 0.6, "work_to_part_J_per_m2": 0.79, "work_to_part_before_sides_relax_J_per_m2": 1.07, "work_to_part_by_PET_MAD_J_per_m2": 0.5, "given_back_as_sides_relax_J_per_m2": {"film": 0.18, "ceramic": 0.1}, "contact_angle_degrees": 0, "metal_surface_energy_J_per_m2": 0.3, "ceramic_surface_energy_mean_of_both_faces_J_per_m2": 2.45, "first_layer_above_highest_ceramic_atom_angstrom": 1.87, "first_layer_to_nearest_ceramic_atom": {"Sb–Si": {"least_angstrom": 2.6, "mean_angstrom": 2.75, "film_atoms": 8, "film_atoms_near_the_least": 8, "near_means_within_angstrom": 0.35}, "Sb–Co": {"least_angstrom": 2.59, "mean_angstrom": 2.93, "film_atoms": 8, "film_atoms_near_the_least": 6, "near_means_within_angstrom": 0.35}}, "in_the_top_angstrom_of_a_cell_of_the_bare_face": "2 Si and 1 Co", "area_angstrom2": 135.4, "film_principal_strains": [0.0319, 0.0111], "angle_as_laid_between_film_shortest_in_plane_bond_and_face_shortest_repeat_degrees": 0.0, "k_mesh": [6, 1, 1], "crystals": ["CoSi is indexed in P213, with a = 4.376 Å, as DFT relaxed it. It started from the Crystallography Open Database's entry 1010036, which PET-MAD relaxed first.", "Sb is indexed in R-3m, with a = 4.328 Å, c = 11.344 Å, as DFT relaxed it. It started from the Crystallography Open Database's entry 9009655, which PET-MAD relaxed first."], "structure_relaxed_by_PET_MAD": {"cell_angstrom": [[0.0, 4.376, 0.0], [-30.941, 0.0, 0.0], [0.0, 0.0, 30.738]], "elements": ["Si", "Si", "Si", "Si", "Si", "Co", "Co", "Co", "Co", "Co", "Si", "Si", "Si", "Si", "Si", "Co", "Co", "Co", "Co", "Co", "Co", "Co", "Co", "Co", "Co", "Co", "Co", "Co", "Co", "Co", "Si", "Si", "Si", "Si", "Si", "Si", "Si", "Si", "Si", "Si", "Si", "Si", "Si", "Si", "Si", "Co", "Co", "Co", "Co", "Co", "Si", "Si", "Si", "Si", "Si", "Co", "Co", "Co", "Co", "Co", "Co", "Co", "Co", "Co", "Co", "Co", "Co", "Co", "Co", "Co", "Si", "Si", "Si", "Si", "Si", "Si", "Si", "Si", "Si", "Si", "Si", "Si", "Si", "Si", "Si", "Co", "Co", "Co", "Co", "Co", "Si", "Si", "Si", "Si", "Si", "Co", "Co", "Co", "Co", "Co", "Co", "Co", "Co", "Co", "Co", "Co", "Co", "Co", "Co", "Co", "Si", "Si", "Si", "Si", "Si", "Si", "Si", "Si", "Si", "Si", "Sb", "Sb", "Sb", "Sb", "Sb", "Sb", "Sb", "Sb", "Sb", "Sb", "Sb", "Sb", "Sb", "Sb", "Sb", "Sb", "Sb", "Sb", "Sb", "Sb", "Sb", "Sb", "Sb", "Sb", "Sb", "Sb", "Sb", "Sb", "Sb", "Sb", "Sb", "Sb", "Sb", "Sb", "Sb", "Sb", "Sb", "Sb", "Sb", "Sb", "Sb", "Sb", "Sb", "Sb", "Sb", "Sb", "Sb", "Sb"], "positions_angstrom": [[-2.959, 2.656, 5.5], [-9.147, 2.656, 5.5], [-15.336, 2.656, 5.5], [-21.524, 2.656, 5.5], [-27.712, 2.656, 5.5], [-2.418, 0.489, 6.094], [-8.607, 0.489, 6.094], [-14.795, 0.489, 6.094], [-20.983, 0.489, 6.094], [-27.171, 0.489, 6.094], [-0.535, 1.741, 6.042], [-6.723, 1.741, 6.042], [-12.911, 1.741, 6.042], [-19.099, 1.741, 6.042], [-25.287, 1.741, 6.042], [-0.067, 3.885, 6.728], [-6.255, 3.885, 6.728], [-12.443, 3.885, 6.728], [-18.631, 3.885, 6.728], [-24.819, 3.885, 6.728], [-4.607, 1.748, 6.892], [-10.795, 1.748, 6.892], [-16.983, 1.748, 6.892], [-23.171, 1.748, 6.892], [-29.359, 1.748, 6.892], [-2.205, 2.664, 7.656], [-8.393, 2.664, 7.656], [-14.581, 2.664, 7.656], [-20.77, 2.664, 7.656], [-26.958, 2.664, 7.656], [-4.101, 3.984, 7.426], [-10.289, 3.984, 7.426], [-16.477, 3.984, 7.426], [-22.665, 3.984, 7.426], [-28.854, 3.984, 7.426], [-1.541, 0.422, 8.167], [-7.729, 0.422, 8.167], [-13.917, 0.422, 8.167], [-20.105, 0.422, 8.167], [-26.294, 0.422, 8.167], [-30.913, 2.6, 8.536], [-6.16, 2.6, 8.536], [-12.348, 2.6, 8.536], [-18.536, 2.6, 8.536], [-24.724, 2.6, 8.536], [-5.522, 0.472, 9.136], [-11.71, 0.472, 9.136], [-17.898, 0.472, 9.136], [-24.087, 0.472, 9.136], [-30.275, 0.472, 9.136], [-3.682, 1.784, 9.112], [-9.87, 1.784, 9.112], [-16.058, 1.784, 9.112], [-22.246, 1.784, 9.112], [-28.435, 1.784, 9.112], [-3.094, 3.92, 9.768], [-9.282, 3.92, 9.768], [-15.47, 3.92, 9.768], [-21.658, 3.92, 9.768], [-27.847, 3.92, 9.768], [-1.537, 1.726, 10.034], [-7.727, 1.744, 10.037], [-13.915, 1.741, 10.038], [-20.106, 1.726, 10.026], [-26.289, 1.72, 10.033], [-5.292, 2.674, 10.672], [-11.482, 2.668, 10.681], [-17.681, 2.66, 10.648], [-23.868, 2.642, 10.66], [-30.054, 2.649, 10.65], [-0.958, 3.966, 10.672], [-7.15, 3.989, 10.675], [-13.34, 3.986, 10.683], [-19.531, 3.963, 10.658], [-25.71, 3.956, 10.667], [-4.65, 0.444, 11.254], [-10.845, 0.448, 11.27], [-17.036, 0.421, 11.237], [-23.225, 0.393, 11.254], [-29.413, 0.401, 11.243], [-3.083, 2.604, 11.637], [-9.28, 2.628, 11.657], [-15.467, 2.627, 11.649], [-21.661, 2.578, 11.64], [-27.841, 2.579, 11.628], [-2.437, 0.465, 12.165], [-8.623, 0.503, 12.186], [-14.816, 0.495, 12.193], [-20.999, 0.444, 12.176], [-27.181, 0.444, 12.173], [-0.543, 1.788, 12.337], [-6.725, 1.859, 12.318], [-12.937, 1.843, 12.334], [-19.114, 1.768, 12.306], [-25.287, 1.755, 12.348], [-0.02, 3.92, 12.853], [-6.187, 3.997, 12.858], [-12.401, 3.972, 12.863], [-18.585, 3.904, 12.826], [-24.756, 3.887, 12.858], [-4.593, 1.736, 13.117], [-10.796, 1.74, 13.156], [-16.985, 1.72, 13.045], [-23.145, 1.659, 13.074], [-29.343, 1.683, 13.043], [-2.222, 2.686, 13.75], [-8.35, 2.782, 13.794], [-14.604, 2.756, 13.788], [-20.749, 2.613, 13.757], [-26.98, 2.626, 13.783], [-4.09, 3.964, 13.699], [-10.273, 3.96, 13.683], [-16.53, 3.961, 13.687], [-22.672, 3.874, 13.794], [-28.84, 3.915, 13.698], [-1.559, 0.488, 14.272], [-7.667, 0.618, 14.232], [-13.911, 0.56, 14.278], [-20.123, 0.326, 14.232], [-26.292, 0.35, 14.242], [-8.001, 3.358, 16.343], [-34.748, 6.108, 15.812], [-15.454, 3.511, 16.278], [-11.676, 5.833, 15.944], [-23.298, 3.836, 16.454], [-19.712, 6.318, 16.23], [-31.091, 3.742, 16.344], [-27.218, 6.224, 16.272], [-6.472, 5.608, 17.634], [-33.65, 3.887, 17.716], [-14.168, 5.723, 17.817], [-10.575, 3.697, 17.657], [-22.061, 6.015, 17.919], [-18.145, 4.084, 17.657], [-29.817, 5.853, 17.867], [-25.855, 3.958, 17.844], [-9.107, 5.955, 19.946], [-5.24, 3.767, 19.946], [-16.842, 5.955, 19.946], [-12.975, 3.767, 19.946], [-24.578, 5.955, 19.946], [-20.71, 3.767, 19.946], [-32.313, 5.955, 19.946], [-28.445, 3.767, 19.946], [-7.818, 3.767, 21.457], [-34.891, 5.955, 21.457], [-15.553, 3.767, 21.457], [-11.686, 5.955, 21.457], [-23.288, 3.767, 21.457], [-19.421, 5.955, 21.457], [-31.024, 3.767, 21.457], [-27.156, 5.955, 21.457], [-6.529, 5.955, 23.728], [-33.602, 3.767, 23.728], [-14.264, 5.955, 23.728], [-10.396, 3.767, 23.728], [-21.999, 5.955, 23.728], [-18.132, 3.767, 23.728], [-29.734, 5.955, 23.728], [-25.867, 3.767, 23.728], [-9.107, 5.955, 25.238], [-5.24, 3.767, 25.238], [-16.842, 5.955, 25.238], [-12.975, 3.767, 25.238], [-24.578, 5.955, 25.238], [-20.71, 3.767, 25.238], [-32.313, 5.955, 25.238], [-28.445, 3.767, 25.238]]}, "structure_relaxed_by_DFT": {"cell_angstrom": [[0.0, 4.376, 0.0], [-30.941, 0.0, 0.0], [0.0, 0.0, 30.738]], "elements": ["Si", "Si", "Si", "Si", "Si", "Co", "Co", "Co", "Co", "Co", "Si", "Si", "Si", "Si", "Si", "Co", "Co", "Co", "Co", "Co", "Co", "Co", "Co", "Co", "Co", "Co", "Co", "Co", "Co", "Co", "Si", "Si", "Si", "Si", "Si", "Si", "Si", "Si", "Si", "Si", "Si", "Si", "Si", "Si", "Si", "Co", "Co", "Co", "Co", "Co", "Si", "Si", "Si", "Si", "Si", "Co", "Co", "Co", "Co", "Co", "Co", "Co", "Co", "Co", "Co", "Co", "Co", "Co", "Co", "Co", "Si", "Si", "Si", "Si", "Si", "Si", "Si", "Si", "Si", "Si", "Si", "Si", "Si", "Si", "Si", "Co", "Co", "Co", "Co", "Co", "Si", "Si", "Si", "Si", "Si", "Co", "Co", "Co", "Co", "Co", "Co", "Co", "Co", "Co", "Co", "Co", "Co", "Co", "Co", "Co", "Si", "Si", "Si", "Si", "Si", "Si", "Si", "Si", "Si", "Si", "Sb", "Sb", "Sb", "Sb", "Sb", "Sb", "Sb", "Sb", "Sb", "Sb", "Sb", "Sb", "Sb", "Sb", "Sb", "Sb", "Sb", "Sb", "Sb", "Sb", "Sb", "Sb", "Sb", "Sb", "Sb", "Sb", "Sb", "Sb", "Sb", "Sb", "Sb", "Sb", "Sb", "Sb", "Sb", "Sb", "Sb", "Sb", "Sb", "Sb", "Sb", "Sb", "Sb", "Sb", "Sb", "Sb", "Sb", "Sb"], "positions_angstrom": [[-2.959, 2.656, 5.5], [-9.147, 2.656, 5.5], [-15.336, 2.656, 5.5], [-21.524, 2.656, 5.5], [-27.712, 2.656, 5.5], [-2.418, 0.489, 6.094], [-8.607, 0.489, 6.094], [-14.795, 0.489, 6.094], [-20.983, 0.489, 6.094], [-27.171, 0.489, 6.094], [-0.535, 1.741, 6.042], [-6.723, 1.741, 6.042], [-12.911, 1.741, 6.042], [-19.099, 1.741, 6.042], [-25.287, 1.741, 6.042], [-0.067, 3.885, 6.728], [-6.255, 3.885, 6.728], [-12.443, 3.885, 6.728], [-18.631, 3.885, 6.728], [-24.819, 3.885, 6.728], [-4.607, 1.748, 6.892], [-10.795, 1.748, 6.892], [-16.983, 1.748, 6.892], [-23.171, 1.748, 6.892], [-29.359, 1.748, 6.892], [-2.205, 2.664, 7.656], [-8.393, 2.664, 7.656], [-14.581, 2.664, 7.656], [-20.77, 2.664, 7.656], [-26.958, 2.664, 7.656], [-4.101, 3.984, 7.426], [-10.289, 3.984, 7.426], [-16.477, 3.984, 7.426], [-22.665, 3.984, 7.426], [-28.854, 3.984, 7.426], [-1.541, 0.422, 8.167], [-7.729, 0.422, 8.167], [-13.917, 0.422, 8.167], [-20.105, 0.422, 8.167], [-26.294, 0.422, 8.167], [-30.913, 2.6, 8.536], [-6.16, 2.6, 8.536], [-12.348, 2.6, 8.536], [-18.536, 2.6, 8.536], [-24.724, 2.6, 8.536], [-5.522, 0.472, 9.136], [-11.71, 0.472, 9.136], [-17.898, 0.472, 9.136], [-24.087, 0.472, 9.136], [-30.275, 0.472, 9.136], [-3.682, 1.784, 9.112], [-9.87, 1.784, 9.112], [-16.058, 1.784, 9.112], [-22.246, 1.784, 9.112], [-28.435, 1.784, 9.112], [-3.094, 3.92, 9.768], [-9.282, 3.92, 9.768], [-15.47, 3.92, 9.768], [-21.658, 3.92, 9.768], [-27.847, 3.92, 9.768], [-1.541, 1.732, 10.043], [-7.734, 1.75, 10.058], [-13.918, 1.75, 10.065], [-20.106, 1.735, 10.036], [-26.291, 1.728, 10.041], [-5.292, 2.679, 10.656], [-11.48, 2.672, 10.681], [-17.675, 2.665, 10.649], [-23.871, 2.64, 10.665], [-30.055, 2.649, 10.651], [-0.963, 3.968, 10.674], [-7.152, 3.99, 10.669], [-13.342, 3.99, 10.685], [-19.532, 3.968, 10.661], [-25.715, 3.961, 10.669], [-4.661, 0.445, 11.249], [-10.845, 0.449, 11.266], [-17.03, 0.426, 11.235], [-23.231, 0.392, 11.247], [-29.422, 0.399, 11.24], [-3.101, 2.604, 11.621], [-9.274, 2.615, 11.653], [-15.463, 2.629, 11.662], [-21.664, 2.583, 11.632], [-27.852, 2.586, 11.628], [-2.461, 0.47, 12.161], [-8.629, 0.468, 12.18], [-14.816, 0.476, 12.209], [-21.01, 0.449, 12.178], [-27.206, 0.45, 12.164], [-0.551, 1.784, 12.327], [-6.728, 1.868, 12.299], [-12.936, 1.853, 12.323], [-19.118, 1.771, 12.293], [-25.298, 1.751, 12.345], [-0.037, 3.917, 12.858], [-6.189, 4.006, 12.862], [-12.399, 3.981, 12.885], [-18.596, 3.901, 12.832], [-24.763, 3.876, 12.87], [-4.591, 1.734, 13.11], [-10.784, 1.723, 13.178], [-16.984, 1.711, 13.05], [-23.14, 1.637, 13.072], [-29.346, 1.669, 13.045], [-2.249, 2.67, 13.729], [-8.337, 2.799, 13.813], [-14.599, 2.789, 13.821], [-20.765, 2.593, 13.77], [-27.004, 2.586, 13.794], [-4.111, 3.967, 13.716], [-10.276, 3.934, 13.671], [-16.55, 3.954, 13.687], [-22.678, 3.865, 13.788], [-28.867, 3.903, 13.716], [-1.59, 0.459, 14.262], [-7.667, 0.634, 14.222], [-13.916, 0.606, 14.294], [-20.14, 0.304, 14.233], [-26.321, 0.308, 14.228], [-8.009, 3.351, 16.33], [-34.636, 5.964, 15.812], [-15.424, 3.585, 16.319], [-11.696, 5.803, 15.793], [-23.322, 3.877, 16.415], [-19.675, 6.352, 16.163], [-31.007, 3.734, 16.255], [-27.192, 6.206, 16.26], [-6.42, 5.569, 17.554], [-33.55, 3.73, 17.721], [-14.204, 5.805, 17.881], [-10.65, 3.657, 17.524], [-22.034, 6.062, 17.837], [-18.1, 4.118, 17.598], [-29.752, 5.869, 17.792], [-25.872, 3.993, 17.838], [-9.084, 5.954, 19.872], [-5.217, 3.766, 19.872], [-16.819, 5.954, 19.872], [-12.952, 3.766, 19.872], [-24.555, 5.954, 19.872], [-20.687, 3.766, 19.872], [-32.29, 5.954, 19.872], [-28.422, 3.766, 19.872], [-7.795, 3.766, 21.382], [-34.868, 5.954, 21.382], [-15.53, 3.766, 21.382], [-11.663, 5.954, 21.382], [-23.265, 3.766, 21.382], [-19.398, 5.954, 21.382], [-31.001, 3.766, 21.382], [-27.133, 5.954, 21.382], [-6.506, 5.954, 23.654], [-33.579, 3.766, 23.654], [-14.241, 5.954, 23.654], [-10.374, 3.766, 23.654], [-21.976, 5.954, 23.654], [-18.109, 3.766, 23.654], [-29.711, 5.954, 23.654], [-25.844, 3.766, 23.654], [-9.084, 5.954, 25.164], [-5.217, 3.766, 25.164], [-16.819, 5.954, 25.164], [-12.952, 3.766, 25.164], [-24.555, 5.954, 25.164], [-20.687, 3.766, 25.164], [-32.29, 5.954, 25.164], [-28.422, 3.766, 25.164]]}, "work_of_adhesion_is_capped": "The calculated work to part is larger than the metal's own work of cohesion, so the work of adhesion is the latter. The work to part is the interface's, and a margin of under about 0.1 J/m² doesn't settle which would break first.", "run_times": ["search of a film's placings with PET-MAD (168 atoms): 152 s on 16 vCPUs (AMD EPYC).", "r²SCAN+rVV10 relaxation of a slab, 5 runs (48 to 168 atoms): 51 to 551 s each on 16 vCPUs (AMD EPYC)."]}